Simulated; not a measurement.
{"formula": "Ba3ZnTa2O9", "space_group": "P-3m1", "property": "phonon spectrum", "method": {"name": "harmonic phonons by finite displacements in r²SCAN", "program": "The DFT code for the forces and phonopy 4.13 for the interpolation, with our own scripts for the force constants and sums", "known_error": "In our tests of r²SCAN on insulators without moments, the highest optical frequency at Γ, without any longitudinal shift, was typically 1.3% from the measured one (91 crystals) and the entropy at 298 K 1.2% (62), with nine in ten within about 6 and 4%, but one soft polar mode was 30% too low."}, "notes": ["The force constants are from frozen waves at 4 distinct wavevectors, on a superlattice that is at least 11 Å across.", "The LO–TO splitting is from Born charges and ε∞ found by perturbation theory with r²SCAN.", "The optical frequencies at Γ are without the shift of the longitudinal modes.", "The sums over the modes are given whether or not the crystal survives to each temperature, and leave out anharmonicity and thermal expansion.", "An instability between the calculated wavevectors could be missed, as could a weak one to a uniform strain.", "The Debye temperature is that of a Debye spectrum with the same mean frequency, and can lie far from the usual one, which rests on the sound waves.", "The dispersion's lines are in the reciprocal axes of the conventional cell, and run from Γ up to the wave that doubles the primitive cell. A point with * is interpolated, which is least sure for the lowest branches, and can make a real mode imaginary. At ζ = 0 the longitudinal modes have their shift for that direction.", "The values leave out spin–orbit coupling.", "The remaining notes are on the crystal's structure and ground state.", "In a wide-gap oxide of Ti, V, Nb, Ta, Mo or W, the gap in r²SCAN is typically 0 to 15% below the measured edge of absorption, by our tests.", "With spin–orbit coupling a gap in r²SCAN is usually too narrow, so it needn't be nearer the real one than the gap without."], "values": {"has_imaginary_modes": false, "highest_frequency_cm-1": 823, "optical_frequencies_at_gamma_cm-1": [95, 98, 98, 102, 107, 107, 129, 131, 131, 149, 149, 153, 153, 160, 164, 174, 180, 180, 210, 214, 214, 255, 255, 259, 259, 260, 272, 372, 372, 407, 407, 422, 427, 514, 514, 545, 545, 559, 612, 612, 794, 812], "highest_longitudinal_frequency_at_gamma_cm-1": 813, "frequencies_at_zone_boundary_cm-1": {"A": [51, 51, 72, 72, 97, 116, 118, 118, 118, 121, 121, 123, 131, 137, 137, 144, 144, 148, 184, 184, 210, 211, 211, 222, 253, 269, 269, 293, 293, 340, 340, 410, 414, 414, 422, 445, 496, 496, 564, 564, 609, 609, 706, 770, 823], "M": [77, 79, 80, 90, 93, 94, 95, 98, 109, 123, 128, 142, 148, 154, 160, 162, 167, 184, 195, 210, 222, 232, 245, 251, 257, 291, 314, 316, 340, 340, 356, 360, 372, 426, 439, 451, 485, 507, 511, 571, 603, 621, 738, 779, 794], "L": [83, 85, 87, 89, 94, 99, 99, 100, 112, 118, 136, 145, 156, 161, 161, 168, 173, 175, 182, 205, 223, 232, 244, 249, 250, 281, 292, 313, 321, 343, 366, 369, 382, 427, 428, 443, 488, 503, 537, 546, 613, 625, 726, 778, 796]}, "dispersion_cm-1": {"(ζ, 0, 0)": {"ζ = 0": [0, 0, 0, 95, 98, 98, 102, 107, 108, 129, 131, 133, 149, 153, 153, 160, 160, 164, 174, 180, 195, 210, 214, 255, 255, 255, 259, 260, 272, 372, 372, 407, 407, 422, 422, 427, 514, 545, 545, 559, 559, 612, 706, 794, 812], "ζ = 1/4*": [48, 48, 88, 91, 94, 97, 99, 106, 108, 126, 130, 138, 144, 146, 153, 169, 173, 176, 182, 186, 215, 220, 236, 245, 247, 271, 276, 297, 297, 360, 363, 385, 398, 425, 433, 439, 499, 516, 538, 558, 596, 610, 720, 790, 803], "ζ = 1/2": [77, 79, 80, 90, 93, 94, 95, 98, 109, 123, 128, 142, 148, 154, 160, 162, 167, 184, 195, 210, 222, 232, 245, 251, 257, 291, 314, 316, 340, 340, 356, 360, 372, 426, 439, 451, 485, 507, 511, 571, 603, 621, 738, 779, 794]}, "(ζ, ζ, 0)": {"ζ = 0": [0, 0, 0, 95, 98, 98, 102, 107, 108, 129, 131, 133, 149, 153, 153, 160, 160, 164, 174, 180, 195, 210, 214, 255, 255, 255, 259, 260, 272, 372, 372, 407, 407, 422, 422, 427, 514, 545, 545, 559, 559, 612, 706, 794, 812], "ζ = 1/3*": [78, 82, 82, 86, 93, 93, 99, 104, 104, 119, 126, 126, 166, 166, 168, 172, 174, 174, 198, 198, 199, 260, 260, 269, 270, 313, 318, 318, 334, 334, 347, 348, 348, 439, 439, 445, 490, 512, 512, 571, 571, 631, 749, 784, 784], "ζ = 1/2": [77, 79, 80, 90, 93, 94, 95, 98, 109, 123, 128, 142, 148, 154, 160, 162, 167, 184, 195, 210, 222, 232, 245, 251, 257, 291, 314, 316, 340, 340, 356, 360, 372, 426, 439, 451, 485, 507, 511, 571, 603, 621, 738, 779, 794]}, "(0, 0, ζ)": {"ζ = 0": [0, 0, 0, 95, 98, 98, 102, 107, 107, 131, 131, 134, 149, 149, 153, 153, 160, 174, 180, 180, 209, 210, 214, 214, 255, 255, 259, 259, 260, 372, 372, 407, 407, 417, 422, 437, 514, 514, 545, 545, 612, 612, 693, 794, 813], "ζ = 1/4*": [31, 31, 68, 86, 86, 96, 111, 114, 114, 130, 133, 133, 137, 139, 139, 147, 147, 180, 180, 183, 196, 212, 212, 220, 257, 263, 263, 273, 273, 358, 358, 411, 411, 415, 420, 442, 503, 503, 556, 556, 611, 611, 699, 781, 819], "ζ = 1/2": [51, 51, 72, 72, 97, 116, 118, 118, 118, 121, 121, 123, 131, 137, 137, 144, 144, 148, 184, 184, 210, 211, 211, 222, 253, 269, 269, 293, 293, 340, 340, 410, 414, 414, 422, 445, 496, 496, 564, 564, 609, 609, 706, 770, 823]}}, "density_of_states": {"bin_width_cm-1": 50, "percent_of_modes": [1, 14, 15, 14, 9, 8, 7, 5, 7, 2, 4, 4, 3, 0, 2, 3, 1]}, "mean_frequency_cm-1": 296, "mean_frequency_by_element_cm-1": {"Ba": 110, "Zn": 157, "Ta": 183, "O": 399}, "debye_temperature_of_the_mean_frequency_K": 568, "widest_gap_cm-1": 62, "branch_groups": [{"branches": 36, "range_cm-1": [0, 451], "kinetic_energy_percent": {"O": 51, "Ba": 25, "Ta": 16}}, {"branches": 6, "range_cm-1": [485, 631], "kinetic_energy_percent": {"O": 97}}, {"branches": 1, "range_cm-1": [693, 749], "kinetic_energy_percent": {"O": 95}}, {"branches": 2, "range_cm-1": [770, 823], "kinetic_energy_percent": {"O": 99}}], "zero_point_energy_meV_per_atom": 55.1, "vibrational_free_energy_meV_per_atom": {"50 K": 55, "100 K": 52, "200 K": 40, "298 K": 19, "600 K": -84, "1000 K": -277}, "vibrational_entropy_J_per_K_mol_atoms": {"50 K": 2.0, "100 K": 7.1, "200 K": 16.8, "298 K": 24.4, "600 K": 39.9, "1000 K": 52.2}, "isochoric_heat_capacity_J_per_K_mol_atoms": {"50 K": 4.5, "100 K": 10.6, "200 K": 17.3, "298 K": 20.4, "600 K": 23.6, "1000 K": 24.4}, "isochoric_specific_heat_at_298_K_J_per_g_K": 0.312, "mean_on_site_force_constant_N_per_m": {"Ba": 113, "Zn": 106, "Ta": 503, "O": 182}, "rms_displacement_along_one_axis_at_298_K_Å": {"Ba": 0.077, "Zn": 0.08, "Ta": 0.055, "O": 0.084}, "rms_displacement_along_one_axis_at_0_K_Å": {"Ba": 0.035, "Zn": 0.043, "Ta": 0.026, "O": 0.058}, "rms_displacement_by_axis_at_298_K_Å": {"Ba": {"c": 0.077, "perpendicular to c": 0.077}, "Zn": {"c": 0.08, "perpendicular to c": 0.079}, "Ta": {"c": 0.053, "perpendicular to c": 0.056}, "O": {"c": 0.084, "perpendicular to c": 0.084}}}, "measured": ["Measured: Debye temperature 339 K (polycrystal, calorimetric, T^3 fit of the heat capacity).", "Measured: highest zone-centre phonon 806 cm⁻¹ (polycrystal, Raman)."], "structure": {"cell": {"a": 5.784, "c": 7.115}, "sites": [["Ba", "1a", 0, 0, 0], ["Ba", "2d", "1/3", "2/3", 0.3384], ["Zn", "1b", 0, 0, 0.5], ["Ta", "2d", "1/3", "2/3", 0.8245], ["O", "3e", 0.5, 0, 0], ["O", "6i", 0.1724, 0.8276, 0.6765]], "relaxed_in": "r²SCAN", "starting_structure": "a calculated one from the Materials Project"}, "ground_state": {"method": "r²SCAN", "program": "dft", "energy_above_hull_meV_per_atom": 0, "magnetic_order": "none"}, "notes_on_the_results": {"notes": ["The zone's boundary is listed only where a wave doubles the cell. The softest mode there has 44% of its kinetic energy on Ba, 43% on Ta and 13% on O, and moves the atoms mostly perpendicular to c. Ba moves furthest."]}, "run_times": {"this_property": ["r²SCAN single point, 17 runs (15 atoms, 4×4×4 k-mesh): 11 to 21 s each on 4 vCPUs (AMD EPYC), summing to 5.0 min.", "r²SCAN single point, 36 runs (30 atoms, 32 k-points): 10 to 15 s each on 16 vCPUs (AMD EPYC), summing to 7.4 min.", "r²SCAN DFPT permittivity and Born charges with their ground state (15 atoms, 4×4×4 k-mesh, further k-points of its own for the field's response): 12 s on 16 vCPUs (AMD EPYC).", "phonopy, phonon spectrum and thermal properties from given force constants (15 atoms): 5 s on 4 vCPUs (AMD EPYC).", "phonopy, phonon density of states from given force constants (15 atoms): 3 s on 4 vCPUs (AMD EPYC).", "phonopy, phonon dispersion from given force constants (15 atoms): 2 s on 4 vCPUs (AMD EPYC).", "Together these used 2.4 vCPU-hours."]}}